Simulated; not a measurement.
{"material": "amorphous Co₇₉P₁₁Nb₁₀", "nominal_atomic_percent": {"Co": 79.0, "Nb": 10.0, "P": 11.0}, "how_its_cells_were_made": "The learned potential PET-OMat-S 1.0 cooled 4 melts of about 100 atoms (starting temperature 1900 to 2100 K) at 20 to 23 K/ps, with its pressure corrected to DFT's, to 45% of their starting temperature, and then to 300 K in a few ps. VASP, in r²SCAN at one k-point, with collinear spin from a ferromagnetic start, then relaxed each glass's atoms and volume at 0 K. So fast a quench leaves more disorder than a real glass has, and the composition may really crystallise or unmix.", "cell": "Number 4 of 4. One cell's values scatter about the glass's.", "atoms_in_the_cell": {"Co": 79, "Nb": 10, "P": 11}, "structure": {"method": "A learned potential's quench, relaxed in r²SCAN by VASP.", "cubic_cell_side_angstrom": 10.514, "positions_angstrom": {"Co": [[10.03, 8.21, 5.78], [8.85, 6.5, 4.6], [3.67, 10.19, 3.37], [1.13, 0.61, 3.66], [1.09, 5.66, 1.78], [4.58, 6.09, 3.9], [7.96, 7.44, 9.13], [10.35, 8.12, 1.3], [6.9, 0.47, 6.11], [1.81, 9.08, 4.86], [3.98, 6.62, 9.45], [1.62, 9.22, 2.35], [3.21, 2.43, 7.17], [4.2, 0.15, 5.76], [5.92, 9.66, 4.35], [1.8, 3.23, 8.93], [8.99, 2.29, 0.68], [3.77, 9.43, 1.12], [9.56, 0.47, 9.7], [0.96, 0.72, 8.4], [10.28, 8.74, 9.44], [6.46, 7.35, 4.5], [4.08, 9.03, 9.34], [5.93, 10.24, 2.17], [2.72, 6.54, 5.29], [9.86, 7.03, 7.83], [8.36, 6.54, 0.7], [6.3, 5.45, 10.03], [8.79, 5.09, 9.14], [0.97, 9.12, 7.27], [2.92, 7.39, 2.83], [0.42, 2.52, 6.98], [5.78, 7.33, 8.34], [2.49, 4.89, 3.53], [7.7, 7.21, 6.57], [2.13, 5.37, 10.05], [4.05, 5.98, 1.28], [1.48, 9.94, 10.49], [1.66, 4.17, 5.94], [1.84, 0.74, 6.06], [2.22, 7.67, 0.44], [4.82, 3.86, 3.25], [7.89, 0.34, 3.51], [4.11, 8.36, 4.86], [5.15, 4.65, 7.63], [4.58, 1.64, 1.83], [9.64, 2.84, 8.91], [0.77, 2.94, 2.3], [0.2, 4.11, 0.09], [3.38, 8.16, 7.14], [9.49, 2.2, 3.44], [5.15, 0.4, 7.9], [0.01, 6.47, 10.1], [7.8, 8.54, 2.45], [5.31, 2.48, 6.08], [4.94, 6.6, 6.3], [2.9, 5.49, 7.56], [8.02, 9.01, 5.02], [0.68, 6.28, 6.13], [5.93, 7.73, 0.37], [9.3, 4.4, 2.0], [5.63, 1.42, 4.07], [5.18, 8.03, 2.57], [0.14, 4.73, 4.08], [6.25, 2.61, 10.45], [5.88, 8.89, 6.66], [0.56, 4.97, 8.18], [3.91, 4.39, 5.53], [4.08, 4.07, 9.61], [7.44, 1.18, 8.83], [6.53, 9.43, 9.25], [9.97, 9.07, 3.61], [7.72, 2.42, 5.2], [7.57, 0.35, 0.71], [0.77, 7.11, 3.85], [2.3, 0.96, 1.69], [7.26, 3.31, 7.63], [0.85, 1.83, 0.06], [1.71, 7.3, 8.59]], "Nb": [[7.11, 2.62, 2.47], [9.24, 4.54, 6.48], [6.85, 5.71, 2.5], [3.15, 2.24, 4.11], [9.98, 0.22, 1.72], [2.83, 3.52, 1.26], [3.4, 1.35, 9.78], [8.55, 9.53, 7.65], [6.49, 4.77, 5.31], [9.85, 0.39, 5.42]], "P": [[0.72, 2.52, 4.79], [5.31, 4.09, 1.15], [9.53, 6.53, 2.54], [8.75, 1.74, 7.16], [8.48, 4.17, 4.04], [8.43, 8.89, 0.19], [5.33, 2.54, 8.41], [2.95, 10.33, 7.76], [7.9, 4.19, 0.36], [5.47, 0.33, 0.01], [7.15, 5.53, 7.81]]}}, "density": {"method": "The volume that VASP's r²SCAN gave after the learned potential's quench.", "known_error": "Against 31 measured amorphous metals it was 3% high on average, and its root-mean-square error in a change was 9%.", "g_per_cm3": 8.47}}